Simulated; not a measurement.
{"material": "amorphous Hf₉₃Pb₇ oxide", "nominal_atomic_percent": {"Hf": 31.74, "O": 65.87, "Pb": 2.39}, "how_its_cells_were_made": "The learned potential PET-MAD-S 1.6 cooled 6 melts of about 100 atoms (starting temperature 4300 to 4500 K) at 96 to 99 K/ps, with its pressure corrected to DFT's, to 45% of their starting temperature, and then to 300 K in a few ps. VASP, in r²SCAN+rVV10 without spin, then relaxed each glass's atoms and volume at 0 K. Springs kept the hot anions from pairing. So fast a quench leaves more disorder than a real glass has, and the composition may really crystallise or unmix.", "cell": "Number 1 of 6. One cell's values scatter about the glass's.", "atoms_in_the_cell": {"Hf": 32, "O": 66, "Pb": 2}, "structure": {"method": "A learned potential's quench, last relaxed in r²SCAN+rVV10 by our DFT code.", "cubic_cell_side_angstrom": 10.705, "positions_angstrom": {"Hf": [[6.5, 3.52, 5.13], [5.79, 8.07, 9.15], [1.22, 10.5, 5.96], [3.32, 4.31, 2.94], [0.62, 4.68, 0.14], [9.14, 4.48, 2.48], [0.98, 2.03, 3.13], [9.54, 7.7, 4.95], [6.65, 2.59, 2.05], [6.39, 6.39, 3.13], [9.08, 2.97, 7.81], [0.43, 4.8, 5.02], [4.13, 8.91, 0.89], [3.69, 9.97, 3.99], [5.14, 2.75, 8.56], [3.62, 5.87, 10.13], [1.07, 8.74, 9.69], [1.49, 7.19, 2.2], [5.81, 10.58, 6.64], [1.76, 3.17, 8.16], [7.18, 0.31, 10.36], [9.98, 9.87, 2.35], [10.39, 1.36, 10.66], [3.86, 1.6, 0.85], [3.04, 0.12, 8.84], [9.89, 6.73, 8.05], [8.99, 7.32, 0.63], [8.9, 1.27, 4.98], [6.77, 9.75, 2.87], [9.04, 10.19, 7.73], [3.53, 2.18, 5.64], [6.65, 7.1, 6.33]], "O": [[7.76, 0.14, 6.23], [2.0, 3.39, 4.49], [1.75, 5.8, 3.74], [8.32, 3.07, 5.95], [7.15, 4.28, 3.26], [5.06, 7.1, 0.15], [7.16, 1.92, 3.97], [0.02, 3.19, 1.38], [0.84, 0.19, 9.59], [8.82, 1.16, 9.1], [9.07, 0.02, 0.58], [4.58, 3.31, 4.32], [8.56, 10.3, 3.76], [1.89, 9.51, 7.75], [2.01, 4.76, 9.37], [2.32, 5.3, 1.22], [7.09, 3.08, 8.38], [8.23, 3.21, 1.09], [0.08, 6.54, 6.14], [5.56, 2.14, 6.37], [2.98, 10.57, 0.22], [0.04, 8.25, 3.41], [9.99, 1.19, 6.82], [8.5, 7.71, 6.83], [2.41, 7.65, 0.25], [4.87, 4.36, 9.73], [0.01, 3.05, 9.41], [2.03, 1.4, 7.11], [2.9, 8.59, 2.59], [0.04, 0.59, 4.27], [5.48, 8.57, 6.94], [9.48, 5.71, 4.19], [0.1, 8.47, 0.88], [10.47, 5.86, 1.7], [10.07, 6.02, 10.02], [7.86, 6.05, 1.73], [1.13, 7.14, 8.49], [6.45, 6.33, 8.07], [5.55, 8.19, 2.53], [4.9, 0.71, 8.32], [3.56, 3.51, 7.25], [2.21, 9.08, 5.07], [5.69, 10.0, 4.58], [4.0, 6.8, 8.5], [3.89, 0.16, 5.96], [7.7, 7.52, 9.92], [4.82, 3.27, 1.74], [6.12, 5.56, 5.19], [6.02, 9.51, 0.18], [10.23, 9.38, 6.14], [7.12, 9.88, 8.52], [4.57, 5.77, 2.87], [10.1, 3.2, 3.91], [8.31, 8.7, 1.92], [2.5, 2.59, 1.92], [9.87, 8.73, 8.95], [3.11, 2.13, 9.62], [7.0, 0.66, 1.72], [4.48, 0.06, 2.22], [0.45, 3.82, 6.8], [7.51, 7.68, 4.41], [2.51, 0.93, 4.16], [5.77, 1.81, 10.53], [4.02, 9.14, 9.36], [0.54, 0.63, 1.7], [8.98, 4.96, 7.96]], "Pb": [[2.65, 7.3, 6.79], [7.18, 5.02, 9.82]]}}, "density": {"method": "The volume that VASP's r²SCAN+rVV10 gave after the learned potential's quench.", "known_error": "It was 4% from the measured density (root mean square) in 45 oxide glasses and dense films.", "g_per_cm3": 9.72}, "thermal_conductivity": {"method": "Calculated by the harmonic theory of Allen and Feldman, in r²SCAN+rVV10 without spin, by our plane-wave PAW DFT code. That relaxed the cell's atoms again at its volume, to 0.003 eV/Å, and found its force constants by perturbation theory, at 500 eV and Γ. They were interpolated to 4×4×4 wavevectors, with the long-ranged forces of the Born charges. A mode's diffusivity sums its couplings to the others by the heat flux, and we gave that sum's delta function a Gaussian's standard deviation of 1.1 meV, which is four spacings of the lower half of the modes. The modes have Bose–Einstein statistics, and the structure is frozen at every temperature. Anharmonicity, the long free paths of sound waves, any electrons' heat and a film's interfaces are left out.", "known_error": "It usually reads low, and it failed its check on films. For about 55 bulk oxide glasses at room temperature, it gave a median 0.8 of the measured value, and 0.65 to 1.1 for eight in ten. About a quarter of those were measured as diffusivities, which we multiplied by our own heat capacities. For 19 oxide and nitride films the median was 0.8 too, but that range was 0.5 to 1.6, and it predicted the changes between one laboratory's films no better than assuming none. In–Zn and In–Ga–Zn oxides read 0.45 to 0.75, and no oxide of Hf or Zr could be checked. Other temperatures are nearly unchecked, and the cold values can be much lower still, as Si₃N₄'s was at 100 K.", "at_300_k_w_per_m_k": 0.884, "along_x_y_and_z_at_300_k_w_per_m_k": [0.915, 0.844, 0.892], "by_temperature_w_per_m_k": {"100 K": 0.431, "150 K": 0.599, "200 K": 0.727, "250 K": 0.818, "300 K": 0.884, "400 K": 0.965, "500 K": 1.01, "600 K": 1.04}}, "dielectric_response": {"method": "Perturbation theory in r²SCAN+rVV10 by our DFT code, on a shifted 2×2×2 mesh, with the ions' part from the harmonic modes at Γ. One soft mode can dominate that part in a cell.", "known_error": "These weren't themselves checked against measurements. In 356 oxide cells both constants were a median 2% above those of a method in VASP, whose static constant erred by about 25% against measured oxides. That one was 1.6 to 1.8 times too high for five of nine films with much La or Zr, and only 0.4 to 0.6 of the four highest measured constants, those of Nb₂O₅, SrTa₂O₆, LaLuO₃ and a bismuth borate.", "electronic_dielectric_constant": 4.54, "static_dielectric_constant": 19.6, "mean_born_charges_e": {"Hf": 5.01, "O": -2.52, "Pb": 3.17}}, "run_times": ["r²SCAN+rVV10 relaxation, perturbation theory with a field and Allen–Feldman sums in our DFT code (100 atoms): 932 s on 16 vCPUs (AMD EPYC)."]}